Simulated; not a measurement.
{"formula": "Au6In2Sb", "space_group": "P-3m1", "property": "electric field gradients and quadrupole couplings", "method": {"name": "r²SCAN", "program": "dft", "known_error": "These runs use's own PAW data, which differ from the ground state's."}, "notes": ["The gradients are for atoms at rest. Vzz is the tensor's principal value of largest size. A coupling is the size of eQVzz/h, for the isotope's tabulated quadrupole moment Q (Stone, IAEA, INDC(NDS)-0833, 2021). A site's number counts its element's sites in the structure's order.", "Spin–orbit coupling is left out, which can move the gradients at and beside Au, In and Sb. In our tests it moved some heavy elements' by next to nothing, and Bi's in Bi₂Se₃ by over half."], "caution": "Some of these results are doubtful; see the notes after them.", "structure": {"cell": {"a": 4.944, "c": 8.887}, "sites": [["Au", "2c", 0, 0, 0.3318], ["Au", "2d", "1/3", "2/3", 0.0012], ["Au", "2d", "1/3", "2/3", 0.3345], ["In", "2d", "1/3", "2/3", 0.6589], ["Sb", "1a", 0, 0, 0]], "relaxed_in": "r²SCAN", "starting_structure": "a calculated one from the Alexandria database"}, "values": {"sites": {"Au1": {"Vzz_1e21_V_per_m2": 12.9, "asymmetry": 0.01, "Vzz_axis": "along c (along its bonds to Au and Sb)", "isotope": "197Au", "quadrupole_coupling_size_MHz": 171, "highest_NQR_line_MHz": 85.6}, "Au2": {"Vzz_1e21_V_per_m2": 17.2, "asymmetry": 0.01, "Vzz_axis": "along c (along its bonds to Au and In)", "isotope": "197Au", "quadrupole_coupling_size_MHz": 228, "highest_NQR_line_MHz": 114}, "Au3": {"Vzz_1e21_V_per_m2": 21.7, "asymmetry": 0.01, "Vzz_axis": "along c (along its bonds to Au and In)", "isotope": "197Au", "quadrupole_coupling_size_MHz": 288, "highest_NQR_line_MHz": 144}, "In": {"Vzz_1e21_V_per_m2": 16.0, "asymmetry": 0.0, "isotope": "115In", "quadrupole_coupling_size_MHz": 299, "highest_NQR_line_MHz": 49.8}, "Sb": {"Vzz_1e21_V_per_m2": null}}}, "ground_state": {"method": "r²SCAN", "program": "dft", "energy_above_hull_meV_per_atom": 51, "magnetic_order": "none"}, "notes_on_the_results": {"notes": ["In 10²¹ V/m², Vzz comes out as −1.58 (asymmetry 0.32) at Sb. That isn't given as a value, since it changes much with the k-points.", "At Au2, a coarser mesh of k-points changes the gradient by 9%.", "By Löwdin's projections in the DFT code, Au1's d orbitals hold 9.69 electrons, and dxy + dx²−y² − (dxz + dyz)/2 − dz² is −0.01, with z along the axis of Vzz; Au2's d orbitals hold 9.70 electrons, and dxy + dx²−y² − (dxz + dyz)/2 − dz² is −0.06, with z along the axis of Vzz; Au3's d orbitals hold 9.70 electrons, and dxy + dx²−y² − (dxz + dyz)/2 − dz² is −0.02, with z along the axis of Vzz. These counts move charge from anions to cations, so they compare only between sites with like neighbours, and to about 0.03 electron. A positive imbalance makes Vzz more positive, but uneven p orbitals, which aren't counted, often outweigh it.", "The gradient at Au1, Au2 and Au3 is less sure than the known error says. Those of linear gold(I) were 11 to 38% too small, and those of square-planar gold(III) up to 1.9 mm/s off, most of all where the measured one is near zero.", "At In, a coarser mesh of k-points may change the gradient by up to a quarter, or by 0.04 × 10²¹ V/m² where it is small.", "The remaining notes are on the crystal's structure and ground state.", "The crystal's relaxation moved far from the starting structure.", "The crystal's relaxation began in space group C2/m with 9 atoms in the primitive cell, and ended within 0.03 Å of the higher symmetry of space group P-3m1."]}, "run_times": {"this_property": ["r²SCAN single point with electric field gradients (9 atoms, 2,160 k-points): 61 s on 16 vCPUs (Intel Xeon).", "r²SCAN single point with electric field gradients on a coarser k-mesh as a check (9 atoms, 1,014 k-points): 3.3 min on 4 vCPUs (Intel Xeon).", "r²SCAN single point (9 atoms, 500 k-points): 18 s on 16 vCPUs (AMD EPYC).", "Together these used 34 vCPU-minutes."]}}